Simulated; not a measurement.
{"formula": "WGe2", "space_group": "Pnma", "property": "relaxed structure and formation energy", "method": {"name": "r²SCAN", "program": "our DFT code", "known_error": "On alloys and other crystals with few anions or none in our tests, it missed measured formation enthalpies by 0.05 eV per atom and volumes by 1.5% on average."}, "notes": ["A learned potential took the relaxation's first steps, and DFT finished it. No distortion of lower symmetry was looked for, except any that an order of spins or orbitals brings, so the crystal may be unstable against one.", "The values with spin–orbit coupling rest on a further run, with no atom moved. All the others leave it out. In our tests on six compounds, our DFT code and VASP differed by 0.01 eV per atom on average in the coupling's effect on the formation energy.", "The hull is built from a list of measured and predicted phases of these elements, in the same method. Most of those were relaxed by a learned potential and then loosely by DFT, which in a few left the potential's cell as it was.", "In our tests the cohesive energies of 22 transition metals missed by 0.4 eV per atom on average, and a compound carries its elements' errors in proportion.", "The states at the Fermi level are averaged over about 0.1 eV.", "A label such as Ge1 counts that element's sites, in the structure's order.", "The formation energy is relative to bcc W and diamond Ge."], "caution": "Some of these results are doubtful; see the notes after them.", "values": {"formation_energy_eV_per_atom": 0.069, "energy_above_hull_meV_per_atom": 69, "cohesive_energy_eV_per_atom": 5.17, "band_gap_eV": 0.0, "states_at_fermi_level_per_eV_per_atom": 0.11, "unenhanced_sommerfeld_coefficient_mJ_per_K2_per_mol_of_atoms": 0.26, "density_g_per_cm3": 11.58, "volume_Å3_per_atom": 15.73, "magnetic_order": "none", "formation_energy_with_spin_orbit_eV_per_atom": 0.089, "band_gap_with_spin_orbit_eV": 0.0, "states_at_fermi_level_with_spin_orbit_per_eV_per_atom": 0.11, "dimensions_of_bonding": 3, "is_polar": false, "nearest_neighbours_Å": {"Ge–Ge": 2.53, "W–Ge": 2.58}, "neighbours": {"W": "9 Ge at 2.58 to 2.83 Å", "Ge1": "5 W (2 at 2.66, 2 at 2.70 and 1 at 2.83 Å) and 5 Ge (2 at 2.70, 2 at 2.95 and 1 at 3.11 Å)", "Ge2": "5 Ge (2 at 2.53, 2 at 2.70 and 1 at 3.11 Å) and 4 W (1 at 2.58, 2 at 2.61 and 1 at 2.70 Å)"}, "shortest_distances_of_other_pairs_Å": {"W–W": 3.46}, "lowest_mixture_of_other_formulas": [{"formula": "Ge", "share_of_atoms": 0.667}, {"formula": "W", "share_of_atoms": 0.333}], "energy_above_that_mixture_meV_per_atom": 69}, "measured": ["Measured on WGe2 (MoSi2 type, I4/mmm): density 12.1 g/cm³ (X-ray density, Ge-rich limit of homogeneity range, X-ray powder diffraction)."], "structure": {"cell": {"a": 6.377, "b": 3.466, "c": 8.538}, "sites": [["W", "4c", 0.2486, 0.25, 0.1706], ["Ge", "4c", 0.0645, 0.25, 0.8685], ["Ge", "4c", 0.1337, 0.25, 0.4598]], "relaxed_in": "r²SCAN", "before_relaxation": {"source": "a calculated one from the Materials Project", "space_group": "Pnma", "cell": {"a": 6.378, "b": 3.469, "c": 8.543}, "sites": [["W", "4c", 0.2487, 0.25, 0.1706], ["Ge", "4c", 0.0647, 0.25, 0.8686], ["Ge", "4c", 0.1337, 0.25, 0.4597]]}}, "notes_on_the_results": {"notes": ["Learned potentials relaxed some other structures of this formula and put them higher, and DFT didn't calculate them, so one may still be lower. The nearest is in space group I4/mmm, and is estimated to lie about 45 meV per atom higher.", "The relaxed crystal is itself among the listed phases, one from the Materials Project, and the Materials Project or the COD lists a sample in its space group.", "No lower state came from starting with parallel spins.", "It has no gap, as the valence and conduction bands overlap, by at least 0.52 eV.", "With spin–orbit coupling it has no gap, as the valence and conduction bands overlap by at least 0.42 eV. Without it there is none, as they overlap by at least 0.52 eV. The two overlaps come from different k-points, so a change in them needn't all be the coupling's."]}, "run_times": {"relaxation_and_ground_state": ["Our DFT code, r²SCAN single point, 4 runs (12 atoms): from 14 s (168 k-points, light settings) to 50 s (168 k-points, spin-polarised, light settings) on 4 vCPUs, summing to 2.4 min.", "Our DFT code, r²SCAN single point (12 atoms, 490 k-points): 15 s on 16 vCPUs (Intel Xeon).", "Our DFT code, r²SCAN relaxation (12 atoms, 192 k-points, 6 steps): 38 s on 16 vCPUs (AMD EPYC).", "Our DFT code, r²SCAN single point with band energies, 2 runs (12 atoms, 240 k-points): 24 s (bands at 224 k-points) and 41 s (bands at 682 k-points) on 16 vCPUs (AMD EPYC).", "Our DFT code, r²SCAN single point with band energies, 2 runs (12 atoms, 240 k-points): 29 s (bands at 42 k-points) and 29 s (bands at 27 k-points) on 4 vCPUs (Intel Xeon).", "Our DFT code, r²SCAN single point with density of states (12 atoms, 108 k-points, 864-point k-mesh for the density of states): 10 s on 16 vCPUs (AMD EPYC).", "Our DFT code, r²SCAN+SOC single point with density of states (12 atoms, 108 k-points, 864-point k-mesh for the density of states): 2.8 min on 16 vCPUs (AMD EPYC).", "Our DFT code, r²SCAN+SOC single point with band energies (12 atoms, 108 k-points, bands at 16 k-points): 58 s on 16 vCPUs (Intel Xeon).", "Together these used 1.8 vCPU-hours."]}}